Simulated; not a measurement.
{"formula": "NiIr2Pd", "space_group": "R-3m", "property": "relaxed structure and formation energy", "method": {"name": "r²SCAN", "program": "our DFT code", "known_error": "On magnetic metals in our tests, it missed measured formation enthalpies by 0.08 eV per atom and volumes by 2% on average. Its competing phases and elements may have used any of our builds. Put on one zero, their energies agreed within 0.13 meV per atom in nine of ten, but about one magnetic run in fifty ended in another state."}, "notes": ["A learned potential took the relaxation's first steps, and DFT finished it. No distortion of lower symmetry was looked for, except any that an order of spins or orbitals brings, so the crystal may be unstable against one.", "The values with spin–orbit coupling rest on a further run, with no atom moved and the spins started along c. All the others leave it out. In our tests on six compounds, our DFT code and VASP differed by 0.01 eV per atom on average in the coupling's effect on the formation energy.", "The hull is built from a list of measured and predicted phases of these elements, in the same method. Most of those were relaxed by a learned potential and then loosely by DFT, which in a few left the potential's cell as it was.", "In our tests the cohesive energies of 22 transition metals missed by 0.4 eV per atom on average, and a compound carries its elements' errors in proportion.", "The states at the Fermi level are averaged over about 0.1 eV.", "The formation energy is relative to ferromagnetic fcc Ni, fcc Ir and fcc Pd (ferromagnetic in r²SCAN, unlike the real metal; the moments lower that metal by about 10 meV per Pd atom).", "Our list of phases has no other structure of this formula, so none was compared.", "r²SCAN can give a metal moments that are too large, or that the real one lacks, and can choose the wrong order."], "structure": {"cell": {"a": 2.697, "c": 25.849}, "sites": [["Ni", "3a", 0, 0, 0], ["Ir", "6c", 0, 0, 0.2554], ["Pd", "3b", 0, 0, 0.5]], "relaxed_in": "r²SCAN", "before_relaxation": {"source": "a calculated one from the Alexandria database", "space_group": "R-3m", "cell": {"a": 2.724, "c": 25.971}, "sites": [["Ni", "3a", 0, 0, 0], ["Ir", "6c", 0, 0, 0.2552], ["Pd", "3b", 0, 0, 0.5]]}}, "values": {"formation_energy_eV_per_atom": 0.065, "energy_above_hull_meV_per_atom": 80, "cohesive_energy_eV_per_atom": 5.69, "band_gap_eV": 0.0, "states_at_fermi_level_per_eV_per_atom": 1.06, "unenhanced_sommerfeld_coefficient_mJ_per_K2_per_mol_of_atoms": 2.51, "density_g_per_cm3": 16.81, "volume_Å3_per_atom": 13.57, "magnetic_order": "ferromagnetic", "kind_of_order_is_decided_in_this_method": true, "net_moment_μB_per_formula_unit": 0.6, "formation_energy_with_spin_orbit_eV_per_atom": 0.048, "band_gap_with_spin_orbit_eV": 0.0, "states_at_fermi_level_with_spin_orbit_per_eV_per_atom": 1.01, "dimensions_of_bonding": 3, "is_polar": false, "nearest_neighbours_Å": {"Ni–Ir": 2.55, "Pd–Pd": 2.7}, "neighbours": {"Ni": "6 Ir at 2.55 Å and 6 Ni at 2.70 Å [cuboctahedron]", "Ir": "3 Ni at 2.55 Å, 6 Ir at 2.70 Å and 3 Pd at 2.77 Å [cuboctahedron]", "Pd": "6 Pd at 2.70 Å and 6 Ir at 2.77 Å [cuboctahedron]"}, "lowest_mixture_of_other_formulas": [{"formula": "NiIr", "space_group": "I4_1/amd", "share_of_atoms": 0.333, "formation_energy_eV_per_atom": -0.021, "structure_is_from": "Alexandria"}, {"formula": "NiPd3", "space_group": "P4/mmm", "share_of_atoms": 0.333, "formation_energy_eV_per_atom": -0.023, "structure_is_by_analogy": true}, {"formula": "Ir", "share_of_atoms": 0.333}], "energy_above_that_mixture_meV_per_atom": 80}, "run_times": {"relaxation_and_ground_state": ["The learned potential PET-OMat, first guess at the structure, which DFT may not use (4 atoms): 8 s on 4 vCPUs (AMD EPYC).", "Our DFT code, r²SCAN single point, 6 runs: from 6 s (4 atoms, 169 k-points, spin-polarised) to 19 s (8 atoms, 512 k-points, spin-polarised, light settings) on 4 vCPUs, summing to 66 s.", "Our DFT code, r²SCAN single point, 7 runs (spin-polarised): from 14 s (8 atoms, 484 k-points, light settings) to 2.0 min (16 atoms, 1,568 k-points) on 16 vCPUs, summing to 5.0 min.", "Our DFT code, r²SCAN relaxation (4 atoms, 784 k-points, spin-polarised, 5 steps): 17 s on 4 vCPUs (AMD EPYC).", "Our DFT code, r²SCAN relaxation, 4 runs (spin-polarised): from 15 s (4 atoms, 4,563 k-points, 4 steps) to 2.1 min (16 atoms, 1,568 k-points, 6 steps) on 16 vCPUs (AMD EPYC), summing to 3.6 min.", "Our DFT code, r²SCAN single point with band energies (4 atoms, 6,272 k-points, bands at 438 k-points, spin-polarised): 19 s on 16 vCPUs (AMD EPYC).", "Our DFT code, r²SCAN single point with density of states (4 atoms, 2,646 k-points, spin-polarised): 11 s on 16 vCPUs (AMD EPYC).", "Our DFT code, r²SCAN+SOC single point with density of states (4 atoms, 2,646 k-points): 32 s on 16 vCPUs (AMD EPYC).", "Together these used 2.7 vCPU-hours."]}}